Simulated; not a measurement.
{"formula": "Mg3IrGa3Ge2", "space_group": "P-62m", "property": "Mössbauer parameters", "of": {"nucleus": "193Ir"}, "method": {"name": "r²SCAN", "program": "dft", "known_error": "These runs use's own PAW data, which differ from the ground state's."}, "notes": ["Spin–orbit coupling is left out, which can move the gradients at and beside Ir. In our tests it moved some heavy elements' by next to nothing, and Bi's in Bi₂Se₃ by over half."], "structure": {"cell": {"a": 6.798, "c": 3.937}, "sites": [["Mg", "3f", 0.3965, 0, 0], ["Ir", "1a", 0, 0, 0], ["Ga", "3g", 0.7554, 0, 0.5], ["Ge", "2d", "1/3", "2/3", 0.5]], "relaxed_in": "r²SCAN", "starting_structure": "a calculated one from the Alexandria database"}, "values": {"sites": {"Ir": {"isomer_shift_mm_per_s": 0.46, "quadrupole_splitting_mm_per_s": 1.91, "Vzz_1e21_V_per_m2": 12.4, "asymmetry": 0, "Vzz_axis": "along c"}}}, "ground_state": {"method": "r²SCAN", "program": "dft", "energy_above_hull_meV_per_atom": 39, "magnetic_order": "none"}, "notes_on_the_results": {"notes": ["The parameters are for atoms at rest. Velocities are for the γ ray of 73 keV. The splitting has the sign of eQVzz, for the ground level's tabulated quadrupole moment Q of +751 mb (Stone, IAEA, INDC(NDS)-0833, 2021).", "At Ir, a coarser mesh of k-points changes the quadrupole splitting by 0.13 mm/s.", "By Löwdin's projections in the DFT code, Ir's d orbitals hold 8.33 electrons, and dxy + dx²−y² − (dxz + dyz)/2 − dz² is +0.16, with z along the axis of Vzz. These counts move charge from anions to cations, so they compare only between sites with like neighbours, and to about 0.03 electron. A positive imbalance makes Vzz more positive, but uneven p orbitals, which aren't counted, often outweigh it.", "The isomer shift is against Ir metal, from the density at the nucleus by a straight line that is fitted to the measured shifts of 7 sites. So few sites make the known error itself unsure, and five of them are complex ions, which we calculated in salts of our own choice."]}, "run_times": {"this_property": ["r²SCAN single point with electric field gradients (9 atoms, 3,024 k-points): 73 s on 4 vCPUs (Intel Xeon).", "r²SCAN single point with electric field gradients on a coarser k-mesh as a check (9 atoms, 1,600 k-points): 67 s on 4 vCPUs (Intel Xeon).", "r²SCAN single point (9 atoms, 832 k-points): 30 s on 4 vCPUs (AMD EPYC).", "Together these used 11 vCPU-minutes."]}}